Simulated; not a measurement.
{"subject": "Diffusion of one W adatom on Ru(0001) with Cr in a quarter of its top layer", "series": ["Adatoms on Ru(0001) with Cr in a quarter of its top layer, in which the adatom changes", "W adatoms on Ru(0001), with a solute in a quarter of its top layer, in which the solute changes"], "substrate": "The cell has Cr₄Ru₆₀ and one adatom, in 10.76 × 10.76 Å at 60°, and is 21.9 Å high. It was cut from the hcp crystal (a = 2.691 Å in PBEsol, and r²SCAN+rVV10's c/a of 1.577), with close-packed rows along x, and its lowest 32 atoms are held. The added element's arrangement is a chosen model, p(2×2), and wasn't compared with others, such as mixed, clustered or misfitted ones. The clean slab was relaxed in each semilocal method, also from one random shake, which found nothing lower by over 0.02 eV. No other reconstruction was tried, whatever the real face does.", "method": {"PBEsol": "Plane-wave PAW in the DFT code, with a cutoff of 420 eV (the middle of a smooth one), 3 × 3 k-points centred on Γ, Gaussian smearing of 0.15 eV extrapolated to zero, and a dipole correction. Sites and saddles were run without spin, unless a test of each found a lower magnetic state. Each site and saddle is converged to 0.03 eV/Å on DFT's own forces, and each saddle's DFT curvature along its path is negative or nearly zero, unless a doubt says otherwise. Forces had an SCF tolerance of 1e-6 eV an atom, which is looser than the default. Each energy had the default, and the program's search for lower electronic states. In a magnetic slab that search keeps the order of the slab's moments.", "r²SCAN+rVV10": "Converged in the same way at its own lattice constant (+0.2%), with a cutoff of 510 eV. PBEsol's points didn't give its barriers, so it had a search of its own, from those paths.", "RPBE": "Converged in the same way at its own lattice constant (+1.6%), with a cutoff of 420 eV. Its points began at PBEsol's, and it had no search of its own for other sites or paths.", "search": "The learned potential PET-OMat-S v1.0.0 and then PET-OMAD-S v1.0.0, corrected to this case's 17 PBEsol points, proposed the structures. From 9 unlike places it found 3 sites and traced 1 path between sites, and 5 exchanges with one surface atom, of which DFT followed the lowest if it came within about 0.6 eV of the hops. Every energy here is DFT's, but which sites a saddle joins, and the stability of each point in other directions, rest on that corrected potential. An exchange that DFT didn't follow can still end far below the adatom's lowest site.", "left_out": "The energies have no zero-point or thermal part, and no spin–orbit coupling. The cell is neutral, and the surface has no defects but those named."}, "known_errors": ["No measurement on a strained, capped, alloyed or partly covered metal was compared. Against 87 measured barriers on flat faces, mostly of metals, r²SCAN+rVV10's median error is 26% (0.08 eV), more often too high than too low, which misses our mark of 20%. Between cases that share an adatom or a substrate and differ by over 0.1 eV, it has the right order in 169 of 186 pairs, with a mean error of 47% of the mean difference. The measurements have errors too, and those of different laboratories sometimes differ severalfold. On the 67 that all three have, the median errors are 25% in r²SCAN+rVV10, 26% in PBEsol and 19% in RPBE.", "Against 26 measured adsorption energies of metal atoms, nearly all on metals, r²SCAN+rVV10's median error is 26% (0.53 eV; always guessing the measured median gives 15%), and it binds too strongly in 21. That misses our mark of 10%.", "A harder search from other starts, begun on another potential, was made for 24 random cases of this sort. It changed none of 31 barriers by over 0.03 eV, and 2 more had a value in only one of the searches. Rearranged structures are only met by chance, and it met one over 0.1 eV below the usual search's lowest in 1 of those cases. In one its lowest site was 1.6 eV (20%) higher.", "In 15 random cases on flat metals, two more layers with a finer k-mesh and more vacuum changed barriers by a mean of 0.01 eV (2% of their mean size) and at most 0.03 eV, and adsorption energies by a mean of 0.04 eV (1% or less of their mean size) and at most 0.14 eV. In 1 case the larger cell gave no barrier. In one more the two cells' lowest sites were unlike structures, 2.8 eV apart.", "In 11 random cases on flat metals, a wider cell changed barriers by a mean of 0.01 eV (3% of their mean size) and at most 0.07 eV, and adsorption energies by a mean of 0.04 eV (1% of their mean size) and at most 0.11 eV. In one more the two cells' lowest sites were unlike structures, 1.1 eV apart."], "meanings": "An adsorption energy is from the clean slab and the free atom, and is negative where the atom binds. A barrier for hopping is the highest saddle on the lowest route that was found from the adatom's lowest site to a copy of it, less that site's energy. A structure counts as rearranged, and not as a site, if an atom of the slab has left its place, or if the adatom lies over 2 Å below where it would touch the slab from above (by covalent radii).", "energies_eV": {"barrier for hopping, in the easiest direction": {"PBEsol": 0.784, "r²SCAN+rVV10": 1.216, "RPBE": 0.874}, "adsorption energy": {"PBEsol": -7.737, "r²SCAN+rVV10": -6.98, "RPBE": -6.484}}, "agreement_between_methods": ["The barrier for hopping spans 0.432 eV among these 3 methods, or 45% of their mean size.", "The adsorption energy spans 1.253 eV among these 3 methods, or 18% of their mean size.", "They agree on the sign of each energy that more than one of them gives."], "rates_per_second": {"about": "At 25, 100, 250 and 400 °C, for crossing one copy of that saddle from the site that its barrier counts from, by transition-state theory with no tunnelling or recrossing. Every method takes PBEsol's prefactors, which treat the adatom alone, on a held slab, as a quantum harmonic oscillator. The prefactors haven't been checked against measurements, and an error of 0.1 eV in a barrier changes a rate 49-fold at 25 °C and 5.6-fold at 400 °C.", "hopping, in the easiest direction": {"prefactor": "2.6e12, 2.6e12, 2.6e12, 2.6e12 (from vibrations of 3.0, 3.0 and 5.9 THz at the site, and 3.6 and 5.6 THz across the saddle)", "PBEsol": "1.4e-1, 6.6e1, 7.2e4, 3.4e6", "r²SCAN+rVV10": "7.2e-9, 9.7e-5, 4.9e0, 2.0e3", "RPBE": "4.3e-3, 4.0e0, 9.7e3, 7.3e5", "fastest_over_slowest": "2.0e7, 6.8e5, 1.5e4, 1.7e3"}}, "routes_in_PBEsol": {"barrier for hopping, in the easiest direction": "Routes of this height span the whole plane. On the corrected potential one of them has 2 moves, of 2.7 and 2.7 Å, and advances by (-5.4, 0.0) Å."}, "sites_and_saddles_in_PBEsol": {"lowest site": {"place": "an hcp hollow (above an atom of the second layer)", "nearest_neighbours_A": "3 Ru at 2.34", "height_over_the_clean_slab's_outermost_atom_A": 1.74, "most_displaced_atom_of_the_slab": "Ru, by 0.14 Å", "adatom's_Bader_charge_e": 0.43, "adatom's_Hirshfeld_moment_muB": 0.02, "cell's_moment_muB": 2.72, "change_in_the_work_function_eV": -0.61, "atoms_around_the_adatom_A": "W 0.00 0.00 0.00; Ru -1.43 -0.83 -1.65; Ru 1.43 -0.83 -1.65; Ru 0.00 1.65 -1.65; Cr 0.00 -3.13 -1.77; Cr -2.71 1.57 -1.77; Cr 2.71 1.57 -1.77; Ru 0.00 0.00 -3.80"}, "saddle of the hop": {"energy_over_the_lowest_site_eV": 0.784, "place": "0.3 Å from a bridge", "nearest_neighbours_A": "2 Ru at 2.27, 1 Cr at 2.60", "height_over_the_clean_slab's_outermost_atom_A": 1.71, "most_displaced_atom_of_the_slab": "Ru, by 0.17 Å", "adatom's_Bader_charge_e": 0.3, "adatom's_Hirshfeld_moment_muB": -0.08, "cell's_moment_muB": 2.19, "change_in_the_work_function_eV": -0.55, "adatom's_rough_share_of_the_motion_along_the_path": 0.92, "atoms_around_the_adatom_A": "W 0.00 0.00 0.00; Ru -0.48 -1.46 -1.67; Ru 1.03 1.14 -1.67; Cr -1.74 1.00 -1.65; Ru 2.28 -1.32 -1.65; Ru -0.40 3.37 -1.70; Ru -3.12 -1.34 -1.70; Ru 0.95 -0.55 -3.77; Ru -0.39 1.78 -3.76; Ru -1.73 -0.55 -3.76"}, "other site 1": {"energy_over_the_lowest_site_eV": 0.111, "place": "0.2 Å from an hcp hollow (above an atom of the second layer)", "nearest_neighbours_A": "1 Cr at 2.26, 2 Ru at 2.36", "height_over_the_clean_slab's_outermost_atom_A": 1.66, "most_displaced_atom_of_the_slab": "Cr, by 0.15 Å", "adatom's_Bader_charge_e": 0.27, "adatom's_Hirshfeld_moment_muB": 0.01, "cell's_moment_muB": 0.78, "change_in_the_work_function_eV": -0.49, "atoms_around_the_adatom_A": "W 0.00 0.00 0.00; Cr 1.29 -0.75 -1.69; Ru -0.16 1.74 -1.59; Ru -1.59 -0.73 -1.59; Ru 2.52 1.65 -1.63; Ru -0.17 -3.01 -1.63; Ru -2.88 1.66 -1.64; Ru -0.17 0.10 -3.71"}}, "in_the_other_searches": {"r²SCAN+rVV10": {"lowest site": {"place": "an hcp hollow (above an atom of the second layer)", "nearest_neighbours_A": "3 Ru at 2.33", "size_of_the_adatom's_moment_muB": 0.1}, "saddle of the easiest hop": {"place": "0.4 Å from a bridge", "nearest_neighbours_A": "1 Ru at 2.27, 1 Cr at 2.28, 1 Ru at 2.49", "size_of_the_adatom's_moment_muB": 0.46}}}, "clean_surface": {"work_function_eV": {"PBEsol": 5.06, "r²SCAN+rVV10": 4.97, "RPBE": 4.68}, "top_layer's_d_band_centre_from_the_Fermi_level_eV": {"PBEsol": {"Cr": -0.2, "Ru": -1.44}}, "largest_Hirshfeld_moment_of_an_atom_muB": {"PBEsol": 0.55, "r²SCAN+rVV10": 3.19, "RPBE": 2.56}}, "free_atom": {"moment_muB": {"PBEsol": 6.0, "r²SCAN+rVV10": 6.0, "RPBE": 6.0}, "note": "Each is that method's lowest state, while the real atom has 4 unpaired electrons (by ASE's table)."}, "run_times": ["r²SCAN+rVV10 relaxation of a bulk metal in the DFT code (2 atoms): 12 s on 8 vCPUs (AMD EPYC).", "r²SCAN+rVV10 relaxation of a clean slab (64 atoms): 404 s on 16 vCPUs (AMD EPYC).", "PBEsol relaxation of a bulk metal in the DFT code (2 atoms): 8 s on 8 vCPUs (AMD EPYC).", "PBEsol relaxation of a clean slab, 2 runs (64 atoms): 143 to 1,221 s each on 16 vCPUs (Intel Xeon).", "search for sites and paths on the learned potential PET-OMat-S v1.0.0 (65 atoms): 237 s on 8 vCPUs (AMD EPYC).", "PBEsol single points that steer the search in the DFT code, 4 runs (65 atoms): 111 to 724 s each on 16 vCPUs (AMD EPYC, Intel Xeon).", "search for sites and paths on the learned potential PET-OMAD-S v1.0.0, corrected to the DFT points so far, 4 runs (65 atoms): 125 to 279 s each on 8 vCPUs (AMD EPYC, Intel Xeon).", "PBEsol points that settle a minimum, and its search for lower states, in the DFT code, 2 runs (65 atoms): 1,274 to 1,667 s each on 16 vCPUs (AMD EPYC, Intel Xeon).", "PBEsol points that settle a saddle, and its search for lower states, in the DFT code (65 atoms): 2,407 s on 16 vCPUs (AMD EPYC).", "PBEsol single point of a clean slab, with the search for lower states, in the DFT code (64 atoms): 1,240 s on 16 vCPUs (AMD EPYC).", "PBEsol states of a free atom in the DFT code (1 atoms): 13 s on 8 vCPUs (AMD EPYC).", "PBEsol single points for the adatom's vibrations in the DFT code, 2 runs (65 atoms): 556 to 776 s each on 16 vCPUs (AMD EPYC 9755, Intel Xeon).", "r²SCAN+rVV10 single point of a clean slab, with the search for lower states, in the DFT code (64 atoms): 789 s on 16 vCPUs (Intel Xeon).", "r²SCAN+rVV10 states of a free atom in the DFT code (1 atoms): 32 s on 8 vCPUs (AMD EPYC).", "r²SCAN+rVV10 points that settle a minimum, and its search for lower states, in the DFT code, 2 runs (65 atoms): 779 to 1,303 s each on 16 vCPUs (Intel Xeon).", "r²SCAN+rVV10 points that settle a saddle, and its search for lower states, in the DFT code (65 atoms): 1,464 s on 16 vCPUs (Intel Xeon).", "r²SCAN+rVV10 single points that steer the search in the DFT code (65 atoms): 469 s on 16 vCPUs (Intel Xeon).", "RPBE relaxation of a bulk metal in the DFT code (2 atoms): 8 s on 8 vCPUs (AMD EPYC).", "RPBE relaxation of a clean slab, 2 runs (64 atoms): 44 to 247 s each on 16 vCPUs (Intel Xeon).", "RPBE single point of a clean slab, with the search for lower states, in the DFT code (64 atoms): 235 s on 16 vCPUs (Intel Xeon).", "RPBE states of a free atom in the DFT code (1 atoms): 13 s on 8 vCPUs (AMD EPYC).", "RPBE points that settle a minimum, and its search for lower states, in the DFT code, 2 runs (65 atoms): 315 to 1,284 s each on 16 vCPUs (AMD EPYC, Intel Xeon).", "RPBE points that settle a saddle, and its search for lower states, in the DFT code (65 atoms): 1,879 s on 16 vCPUs (Intel Xeon)."]}